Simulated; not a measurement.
{"formula": "ScAuAl4Ge2", "space_group": "R-3m", "property": "Mössbauer parameters", "of": {"nucleus": "197Au"}, "method": {"name": "r²SCAN", "program": "dft", "known_error": "Those of linear gold(I) were 11 to 38% too small, and those of square-planar gold(III) up to 1.9 mm/s off, most of all where the measured one is near zero."}, "notes": ["Spin–orbit coupling is left out, which can move the gradients at and beside Au. In our tests it moved some heavy elements' by next to nothing, and Bi's in Bi₂Se₃ by over half.", "The line was fitted to shifts from −1.47 to +2.45 mm/s, so one outside that range may be further off."], "structure": {"cell": {"a": 4.171, "c": 30.032}, "sites": [["Sc", "3a", 0, 0, 0], ["Au", "3b", 0, 0, 0.5], ["Al", "6c", 0, 0, 0.194], ["Al", "6c", 0, 0, 0.4141], ["Ge", "6c", 0, 0, 0.2815]], "relaxed_in": "r²SCAN", "starting_structure": "a guess, made by putting other elements into another crystal's structure, and relaxing or resizing it with learned potentials"}, "values": {"sites": {"Au": {"isomer_shift_mm_per_s": null, "quadrupole_splitting_mm_per_s": 0.93, "Vzz_1e21_V_per_m2": 8.73, "asymmetry": 0, "Vzz_axis": "along c (towards a neighbouring Al)"}}}, "ground_state": {"method": "r²SCAN", "program": "dft", "energy_above_hull_meV_per_atom": 0, "magnetic_order": "none"}, "notes_on_the_results": {"notes": ["The parameters are for atoms at rest. Velocities are for the γ ray of 77.3 keV. The splitting has the sign of eQVzz, for the ground level's tabulated quadrupole moment Q of +547 mb (Stone, IAEA, INDC(NDS)-0833, 2021).", "At Au the isomer shift comes out as +5.80 mm/s.", "By Löwdin's projections in the DFT code, Au's d orbitals hold 9.46 electrons, and dxy + dx²−y² − (dxz + dyz)/2 − dz² is +0.02, with z along the axis of Vzz. These counts move charge from anions to cations, so they compare only between sites with like neighbours, and to about 0.03 electron. A positive imbalance makes Vzz more positive, but uneven p orbitals, which aren't counted, often outweigh it.", "The isomer shift is against a source in Pt, from the density at the nucleus by a straight line that is fitted to the measured shifts of 12 sites. It misses those by nearly a fifth of their range, so the shift isn't given as a value."]}, "run_times": {"this_property": ["r²SCAN single point with electric field gradients (8 atoms, 3,267 k-points): 1.9 min on 4 vCPUs (Intel Xeon).", "r²SCAN single point with electric field gradients on a coarser k-mesh as a check (8 atoms, 1,350 k-points): 42 s on 4 vCPUs (Intel Xeon).", "r²SCAN single point (8 atoms, 722 k-points): 17 s on 4 vCPUs (AMD EPYC).", "Together these used 12 vCPU-minutes."]}}